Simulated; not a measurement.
{"formula": "RuO2", "space_group": "Pa-3", "property": "the elastic constants, and the bulk, shear and Young's moduli", "method": {"name": "small strains, starting from the crystal as relaxed in revPBE+D3", "program": "our DFT code", "run_in": "revPBE+D3", "as_run": ["Our DFT code strained the relaxed crystal, in revPBE+D3."], "in_general": "The cell is strained slightly along each independent direction, its atoms are relaxed, and the elastic constants are read from the stresses, in the ground state's own method and magnetic order. The moduli are Hill's means for a dense polycrystal at 0 K. They say how a perfect crystal gives at first, and nothing of when it yields or breaks. Our DFT code, VASP or ABINIT gives the forces and stresses, and our own scripts fit the constants to them. Outside our DFT code they also relax the atoms, and they correct VASP's stress for its cutoff."}, "notes": ["Our DFT code strained the relaxed crystal, in revPBE+D3."], "values": {"bulk_modulus_in_GPa": 286, "shear_modulus_in_GPa": 153, "Young's_modulus_in_GPa": 389}, "structure": {"cell": {"a": 4.853}, "sites": [["Ru", "4a", 0, 0, 0], ["O", "8c", 0.3512, 0.3512, 0.3512]], "relaxed_in": "revPBE+D3", "starting_structure": "a calculated one from the Materials Project"}, "notes_on_the_results": {"notes": ["Elastic constants in GPa (atoms relaxed under strains of about 2%): C₁₁ = 469, C₁₂ = 195, C₄₄ = 164.", "A polycrystal, by Hill's mean: bulk modulus 286 GPa, shear modulus 153 GPa, Young's modulus 389 GPa, Poisson's ratio 0.27."]}, "run_times": {"this_calculation": ["Our DFT code, revPBE+D3 relaxation in a fixed cell for the elastic constants, 2 runs (12 atoms, 14×14×14 k-mesh, 4 steps): 46 to 55 s each on 16 vCPUs (AMD EPYC)."]}}